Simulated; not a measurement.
{"step": "Cu(CH3C(CH2)CH3)* → Cu* + CH3C(CH2)CH3*", "face": "η₂-CuAl(001)", "about": "Part of a network of reactions for the thermal atomic layer deposition of CuAl on itself. The slab was cut from the crystal at rev-vdW-DF2's lattice (a = 12.064, b = 4.085, c = 6.914 Å), and is 11.3 Å thick, with its lowest 70% of atoms held and Al and Cu outermost. That cell is monoclinic, with β = 124.9°. In rev-vdW-DF2 it had the lowest surface energy of 43 endings of 6 low-index faces that aren't polar, each in its smallest cell, at chemical potentials midway between those of the film's equilibria with its two neighbouring solids. In rev-vdW-DF2's tests of this slab with Cl, CO and an adatom, a finer k-mesh than the energies' moved an energy of adsorption by up to 0.02 eV (1.6%), a wider cell (where the site was the same) by 0.01 eV (1.1%), and more held layers by 0.05 eV (3.6%), where the percentages are of those energies' mean size. The film is taken to be this form of the crystal, though it may grow in another, or be amorphous.", "method": "Plane-wave PAW DFT in our DFT code. rev-vdW-DF2 made the structures and vibrations, from starts that learned potentials proposed, and r²SCAN+rVV10, optB88-vdW and RPBE are single points on those structures. optB88-vdW is close kin to rev-vdW-DF2, so their agreement shows little, and RPBE has no dispersion, so it binds large fragments too weakly. A star marks what is adsorbed. Each fragment is alone in its cell on a clean face, where a film that grows is crowded and rough. Energies are electronic, with no zero-point energy unless they say so. The slab is Al60Cu55, with its lowest 80 atoms held, in a cell of 1.23 nm² by 30 Å, with a dipole correction. Its k-mesh is 2×2 shifted for structures and 3×3 shifted for energies, which are extrapolated from a Gaussian smearing of 0.2 eV. Each energy had a search for lower electronic states. rev-vdW-DF2's also tested for a magnet, and the other methods have spin only where it found one. Wavenumbers are with the slab held still, so by the reduced mass the stretch of a bond to one of its atoms is too low, by up to about half where that atom is much the lighter. Reactants and products are each at their lowest found, and apart, from runs that aren't among those timed here. Atoms count as bonded within 1.22 times the sum of their covalent radii plus 0.1 Å, and hollows of different stacking aren't told apart.", "search": "The learned potential PET-MAD began 32 scans, and refined the lowest. Another learned potential climbed from 32 copies of the lowest tops. DFT tried 2 of the lowest paths, and a lower one may exist. Moves between sites and conformers are taken to be faster than the step. One calculator jumped between all these structures, which is the likely cause of any warning on its trajectory's energy.", "known_errors": ["Against 15 barriers of small molecules on Ru, Rh, Ir and NiAl, derived from measurements (three are those of functionals that match molecular beams, one of them RPBE), the mean absolute error was 0.41 eV (46% of the mean size) in rev-vdW-DF2, 0.50 (55%) in r²SCAN+rVV10, 0.35 (39%) in optB88-vdW and 0.16 (18%) in RPBE. On average rev-vdW-DF2 put the 7 from the gas 0.56 eV (77%) too low, the 5 splittings on the surface 0.29 eV (31%) too low and the 3 recombinations 0.28 eV (22%) too high. In rev-vdW-DF2, 29 differences between them of over 0.2 eV (0.87 on average) were 58% off, and 86% had the right sign. So rev-vdW-DF2 missed our pass mark (0.2 eV and 25%, with differences under 50% off and 85% right in sign). RPBE met it. Trends between faces are barely tested. No measured case had a halogen, a precursor or a large ligand, or was on Mo or a silicide.", "In all 26 whole reactions that were checked against tabulated enthalpies (of metal halides, carbonyls and RuO₄), all four methods put the way from the gaseous precursor to the film too far uphill, by a mean 1.6 to 1.9 eV a molecule (47% to 57% of the mean size). Their spread doesn't show this error, and how it's shared among the steps is unknown.", "A random 162 steps were searched again on PET-MAD alone, about three times as hard and from another seed. In rev-vdW-DF2 its top was over 0.1 eV lower (about 14% of a typical barrier) in 24, and that much higher in 11. Only 10 of the lower ones were converged saddles that lead to the products, and those were at most 0.5 eV lower.", "As a test of the program alone, VASP made r²SCAN+rVV10 single points on the same structures for 1099 steps of smaller fragments without spin. Its barriers differed from our DFT code's by a mean 0.004 eV (0.6% of their mean size), and by at most 0.03."], "outcome": "The top is a saddle that was converged on DFT's forces, with a negative curvature along its mode. DFT relaxations from its two sides gave the structures before and after it. Those could stop at 0.05 eV/Å, so either may be a shelf and no true minimum.", "top_above_the_reactants_eV": {"rev-vdW-DF2": 0.98, "r²SCAN+rVV10": 1.15, "optB88-vdW": 0.92, "RPBE": 1.03, "range": "0.23 eV, 23% of their mean size (0.23 eV without RPBE)"}, "reaction_energy_eV": {"rev-vdW-DF2": -0.08, "r²SCAN+rVV10": 0.2, "optB88-vdW": -0.21, "RPBE": 0.14, "range": "0.41 eV, 260% of their mean size (0.41 eV without RPBE)", "signs": "differ"}, "rates": {"about": "By transition-state theory, at kT/h over the highest in free energy of the top and the two sides, with no tunnelling, diffusion or count of equivalent paths. Where two fragments meet, a constant is per site, and is to be multiplied by both coverages. The adsorbate's atoms vibrate harmonically on a rigid slab, with imaginary modes and those under 50 cm⁻¹ raised to that, which understates the entropy of what is loosely bound.", "°C": [200, 300, 400], "forward": {"rev-vdW-DF2_zero_point_change_to_the_top_eV": -0.03, "rev-vdW-DF2_prefactor_over_the_top_at_300_°C_per_s": "1.0e+13", "log10_rate_constant_per_s": {"rev-vdW-DF2": [2.8, 4.6, 5.9], "r²SCAN+rVV10": [1.0, 3.1, 4.6], "optB88-vdW": [3.4, 5.1, 6.3], "RPBE": [2.3, 4.2, 5.5], "range": [2.4, 2.0, 1.7], "range_without_RPBE": [2.4, 2.0, 1.7]}}, "backward": {"rev-vdW-DF2_zero_point_change_to_the_top_eV": 0.01, "rev-vdW-DF2_prefactor_over_the_top_at_300_°C_per_s": "1.7e+14", "log10_rate_constant_per_s": {"rev-vdW-DF2": [2.8, 4.8, 6.3], "r²SCAN+rVV10": [3.9, 5.8, 7.1], "optB88-vdW": [2.0, 4.2, 5.8], "RPBE": [4.5, 6.3, 7.5], "range": [2.5, 2.1, 1.7], "range_without_RPBE": [1.9, 1.6, 1.3]}}}, "in_rev-vdW-DF2": {"apart": {"Cu(CH3C(CH2)CH3)*": "Cu to 3 Al and 2 Cu", "Cu*": "Cu to 3 Al and 2 Cu", "CH3C(CH2)CH3*": "C to 1 Al (×2)"}, "along_the_path": {"before": {"eV_against_the_top_on_the_structures_mesh": -0.9, "parting_Cu1–C2_Å": 2.07, "bonded": "Cu to 3 Al and 2 Cu"}, "top": {"eV_against_the_top_on_the_structures_mesh": 0.0, "parting_Cu1–C2_Å": 3.35, "bonded": "Cu to 2 Al and 2 Cu; C to 1 Al"}, "after": {"eV_against_the_top_on_the_structures_mesh": -0.58, "parting_Cu1–C2_Å": 4.27, "bonded": "Cu to 3 Al and 2 Cu; C to 1 Al"}}, "at_the_top": {"bonds_to_the_slab_Å": {"Cu1–Al(s)": [2.35, 2.37], "Cu1–Cu(s)": [2.65, 2.66], "C2–Al(s)": [2.5]}, "own_bonds_Å": {"C2–C5": 1.36, "C5–C6": 1.5, "C5–C10": 1.49}, "bader_charge_e": -0.75, "bader_charges_e": {"Cu1": -0.65, "C2": -0.27, "C5": -0.0, "C6": 0.01, "C10": 0.01}, "work_function_eV": {"clean": 4.09, "with_it": 3.58}, "d_band_centre_of_the_bonded_atoms_when_clean_eV": -3.82, "largest_move_of_a_slab_atom_Å": 0.32, "wavenumbers_cm-1": "56i 32 68 72 87 116 125 133 146 163 187 385 422 425 728 807 852 927 948 973 1041 1049 1271 1345 1351 1360 1400 1412 1425 1435 1577 2898 2917 2956 2963 2997 3003 3026 3089", "structure_Å": "Cu1 0.00 0.00 1.12; C2 -2.17 2.15 2.50; H3 -2.78 1.27 2.25; H4 -1.09 1.99 2.58; C5 -2.75 3.27 3.01; C6 -1.93 4.42 3.51; H7 -0.85 4.24 3.39; H8 -2.20 5.34 2.97; H9 -2.14 4.60 4.57; C10 -4.23 3.43 3.10; H11 -4.53 3.53 4.16; H12 -4.55 4.36 2.60; H13 -4.77 2.58 2.66; Cu(s) -0.53 1.13 -1.22; Cu(s) 0.43 -1.31 -1.14; Al(s) 1.78 0.84 -0.20; Al(s) -1.84 -1.03 0.07; Al(s) -1.91 2.80 0.11"}}, "run_times": ["a search for a fragment's poses with the learned potential PET-MAD (128 atoms): 705 s on 16 vCPUs (Intel Xeon).", "a search for a step's saddles with the learned potential PET-MAD (128 atoms): 3,731 s on 16 vCPUs (Intel Xeon).", "rev-vdW-DF2 search for a saddle and its ends in our DFT code, with the learned potential PET-MAD choosing the steps, 2 runs (128 atoms): 744 to 1,452 s each on 16 vCPUs (AMD EPYC, Intel Xeon).", "rev-vdW-DF2 relaxation of a slab in our DFT code (115 atoms): 109 s on 16 vCPUs (Intel Xeon).", "rev-vdW-DF2 single point on a slab in our DFT code, with a search for lower electronic states, 3 runs (115 to 128 atoms): 36 to 866 s each on 16 vCPUs (AMD EPYC, Intel Xeon).", "r²SCAN+rVV10 single point on a slab in our DFT code, with a search for lower electronic states, 2 runs (115 to 128 atoms): 205 to 228 s each on 16 vCPUs (AMD EPYC).", "optB88-vdW single point on a slab in our DFT code, with a search for lower electronic states, 2 runs (115 to 128 atoms): 93 to 135 s each on 16 vCPUs (AMD EPYC, Intel Xeon).", "RPBE single point on a slab in our DFT code, with a search for lower electronic states, 2 runs (115 to 128 atoms): 57 to 85 s each on 16 vCPUs (AMD EPYC).", "searches for saddles and their ends with a learned potential, and not DFT (128 atoms): 26 s on one shared H100.", "rev-vdW-DF2 force constants of an adsorbate by finite differences in our DFT code, 3 runs (128 atoms): 627 to 949 s each on 16 vCPUs (AMD EPYC, Intel Xeon)."]}